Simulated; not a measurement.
{"formula": "YPd12B4", "space_group": "Im-3", "property": "Bader charges", "method": {"name": "r²SCAN, with Bader's analysis of the density", "program": "our DFT code", "known_error": "In our tests on over 100 crystals, our DFT code's and VASP's mean charges of an element differed by 0.01 e in the median, and by about 0.3 e at most, in perchlorates, where our DFT code's match a calculation with all the electrons."}, "notes": ["A Bader charge is not an oxidation state: in a salt it's usually smaller, and in an alloy it also counts how the atoms share the space.", "Our own script averages the atoms' charges, and gives any maximum of the density on a bond between two like atoms of a non-metal or metalloid to those atoms.", "Electrons between the atoms, as in an electride, count as an atom's unless the density has a maximum there."], "structure": {"cell": {"a": 7.848}, "sites": [["Y", "2a", 0, 0, 0], ["Pd", "24g", 0, 0.1807, 0.3217], ["B", "8c", 0.25, 0.25, 0.25]], "relaxed_in": "r²SCAN", "starting_structure": "a calculated one from the Alexandria database"}, "values": {"mean_charges_e": {"Y": 1.79, "Pd": -0.22, "B": 0.21}, "mean_basin_volumes_Å3": {"Y": 12.9, "Pd": 16.9, "B": 6.5}}, "ground_state": {"method": "r²SCAN", "program": "our DFT code", "energy_above_hull_meV_per_atom": 40, "magnetic_order": "none"}, "run_times": {"this_property": ["Our DFT code, r²SCAN single point with Bader charges (17 atoms, 8×8×8 k-mesh): 56 s on 4 vCPUs (Intel Xeon)."]}}